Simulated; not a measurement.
{"formula": "C10H12F6NO2P", "space_group": "P-1", "property": "Bader charges", "method": {"name": "r²SCAN+rVV10, with Bader's analysis of the density", "program": "our DFT code", "known_error": "In our tests on over 100 crystals, our DFT code's and VASP's mean charges of an element differed by 0.01 e in the median, and by about 0.3 e at most, in perchlorates, where our DFT code's match a calculation with all the electrons."}, "notes": ["Sites are numbered by element in the order of the structure's list, and are given only where an element's atoms differ by 0.05 e or more.", "A Bader charge is not an oxidation state: in a salt it's usually smaller, and in an alloy it also counts how the atoms share the space.", "Our own script averages the atoms' charges, and gives any maximum of the density on a bond between two like atoms of a non-metal or metalloid to those atoms.", "The remaining notes are on the crystal's structure and ground state.", "In a crystal of molecules, the gap in r²SCAN+rVV10 was typically 35 to 45% narrower than by G₀W₀ in our tests."], "values": {"mean_charges_e": {"C": 0.19, "H": 0.24, "P": 4.0, "O": -1.22, "N": -1.31, "F": -0.83}, "charges_of_unlike_sites_e": {"C1": 0.04, "C2": 0.43, "C3": -0.01, "C4": 0.62, "C5": 0.01, "C6": -0.02, "C7": 0.51, "C8": -0.01, "C9": -0.02, "C10": 0.31, "H1": 0.14, "H2": 0.09, "H3": 0.63, "H4": 0.66, "H5": 0.12, "H6": 0.17, "H7": 0.63, "H8": 0.09, "H9": 0.09, "H10": 0.11, "H11": 0.08, "H12": 0.07}, "mean_basin_volumes_Å3": {"C": 9.8, "H": 4.7, "P": 2.1, "O": 17.8, "N": 10.6, "F": 14.3}}, "structure": {"cell": {"a": 6.616, "b": 8.881, "c": 10.527, "alpha": 103.72, "beta": 101.61, "gamma": 93.69}, "sites": [["C", "2i", 0.0059, 0.1049, 0.3621], ["C", "2i", 0.0544, 0.8967, 0.1276], ["C", "2i", 0.0792, 0.3388, 0.0478], ["C", "2i", 0.0698, 0.7897, 0.0063], ["C", "2i", 0.1141, 0.1329, 0.8119], ["C", "2i", 0.1333, 0.0264, 0.6932], ["C", "2i", 0.17, 0.1278, 0.302], ["C", "2i", 0.2411, 0.3679, 0.9866], ["C", "2i", 0.2596, 0.2667, 0.8701], ["C", "2i", 0.385, 0.0621, 0.145], ["H", "2i", -0.0045, 0.1897, 0.4522], ["H", "2i", 0.0688, 0.4189, 0.1408], ["H", "2i", 0.1484, 0.4869, 0.7159], ["H", "2i", 0.2212, 0.7233, 0.8679], ["H", "2i", 0.2598, 0.0508, 0.6467], ["H", "2i", 0.2873, 0.2271, 0.3443], ["H", "2i", 0.2987, 0.5933, 0.6721], ["H", "2i", 0.3515, 0.471, 0.0339], ["H", "2i", 0.3449, 0.0855, 0.047], ["H", "2i", 0.383, 0.2873, 0.8205], ["H", "2i", 0.4724, 0.9623, 0.1387], ["H", "2i", 0.4751, 0.1637, 0.2178], ["P", "2i", 0.3408, 0.683, 0.3905], ["O", "2i", 0.2234, 0.8146, 0.9452], ["O", "2i", 0.2511, 0.5778, 0.7497], ["N", "2i", 0.1954, 0.028, 0.1915], ["F", "2i", 0.0877, 0.6627, 0.3702], ["F", "2i", 0.3144, 0.6624, 0.2315], ["F", "2i", 0.3392, 0.8685, 0.413], ["F", "2i", 0.3376, 0.4975, 0.3698], ["F", "2i", 0.3624, 0.7055, 0.5514], ["F", "2i", 0.4099, 0.297, 0.5873]], "relaxed_in": "r²SCAN+rVV10", "starting_structure": "a measured one from the Crystallography Open Database"}, "ground_state": {"method": "r²SCAN+rVV10", "program": "our DFT code", "energy_above_hull_meV_per_atom": 132, "magnetic_order": "none"}, "notes_on_the_results": {"notes": ["The remaining notes are on the crystal's structure and ground state.", "Its volume ends 6% smaller than in the measured structure from which it began. The calculation leaves out thermal and zero-point expansion."]}, "run_times": {"this_property": ["Our DFT code, r²SCAN+rVV10 single point with Bader charges (64 atoms, 72 k-points): 66 s on 16 vCPUs (Intel Xeon)."]}}